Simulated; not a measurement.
{"formula": "ZnSe", "space_group": "P6_3mc", "property": "electric field gradients and quadrupole couplings", "method": {"name": "r²SCAN", "program": "dft", "known_error": "In our tests on 74 crystals, 83 quadrupole couplings of various elements lay typically 10% from the measured ones, and within 25% four times in five, though small ones can be far off."}, "notes": ["The gradients are for atoms at rest. Vzz is the tensor's principal value of largest size. A coupling is the size of eQVzz/h, for the isotope's tabulated quadrupole moment Q (Stone, IAEA, INDC(NDS)-0833, 2021). A site's number counts its element's sites in the structure's order.", "The remaining notes are on the crystal's structure and ground state.", "A crystal with this formula and space group has been made, but this one began from another, predicted structure, and needn't have the same arrangement of atoms.", "The gap in r²SCAN is typically 20 to 30% too narrow, by our tests."], "structure": {"cell": {"a": 4.005, "c": 26.191}, "sites": [["Zn", "2a", 0, 0, 0], ["Zn", "2b", "1/3", "2/3", 0.1249], ["Zn", "2b", "1/3", "2/3", 0.3752], ["Zn", "2b", "1/3", "2/3", 0.75], ["Se", "2a", 0, 0, 0.0937], ["Se", "2b", "1/3", "2/3", 0.2185], ["Se", "2b", "1/3", "2/3", 0.4688], ["Se", "2b", "1/3", "2/3", 0.8439]], "relaxed_in": "r²SCAN", "starting_structure": "a guess, made by putting other elements into another crystal's structure, and relaxing or resizing it with learned potentials"}, "values": {"sites": {"Zn1": {"Vzz_1e21_V_per_m2": 0.008, "asymmetry": 0.0, "Vzz_axis": "along c (towards a neighbouring Se)", "isotope": "67Zn", "quadrupole_coupling_size_MHz": 0.023, "highest_NQR_line_MHz": 0.007}, "Zn2": {"Vzz_1e21_V_per_m2": 0.024, "asymmetry": 0.0, "Vzz_axis": "along c (towards a neighbouring Se)", "isotope": "67Zn", "quadrupole_coupling_size_MHz": 0.069, "highest_NQR_line_MHz": 0.021}, "Zn3": {"Vzz_1e21_V_per_m2": 0.037, "asymmetry": 0.0, "Vzz_axis": "along c (towards a neighbouring Se)", "isotope": "67Zn", "quadrupole_coupling_size_MHz": 0.108, "highest_NQR_line_MHz": 0.032}, "Zn4": {"Vzz_1e21_V_per_m2": -0.05, "asymmetry": 0.0, "Vzz_axis": "along c (towards a neighbouring Se)", "isotope": "67Zn", "quadrupole_coupling_size_MHz": 0.149, "highest_NQR_line_MHz": 0.045}, "Se1": {"Vzz_1e21_V_per_m2": 0.015, "asymmetry": 0.0}, "Se2": {"Vzz_1e21_V_per_m2": 0.188, "asymmetry": 0.0}, "Se3": {"Vzz_1e21_V_per_m2": 0.03, "asymmetry": 0.0}, "Se4": {"Vzz_1e21_V_per_m2": 0.44, "asymmetry": 0.0}}}, "ground_state": {"method": "r²SCAN", "program": "dft", "energy_above_hull_meV_per_atom": 0, "magnetic_order": "none"}, "run_times": {"this_property": ["r²SCAN single point with electric field gradients (16 atoms, 162 k-points): 44 s on 4 vCPUs (AMD EPYC)."]}}